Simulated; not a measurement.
{"material": "amorphous SiO₂/largely crystalline HfO₂ with an oxide layer of 50% P and 50% Zr", "family": "dipole layers between amorphous silica and largely crystalline hafnia", "design": {"dopant": "Zr", "codopant": "P", "share": 50}, "added_cations_1e14_per_cm2": {"P": 3.63, "Zr": 3.63}, "method": "Learned potentials made this structure. NEP89 quenched the two films, and PET-MAD relaxed them, and then, with every mass set to 25 u, melted the middle of the stack at 5000 K, held it at 3200 K for 4.5 ps, cooled it to 1400 K in 9 ps and then to 100 K, and relaxed it. r²SCAN at 500 eV (PAW, Γ point, dipole correction) then relaxed it for up to 12 steps, towards 0.12 eV/Å. Atoms tagged 0 stayed where the potentials put them, and those tagged 2 moved as one body. The undoped stacks' and crystalline oxides' values were calculated beforehand in the DFT code, with the same PAW files. A threshold shift is the vacuum step of a blank, which is the same stack with a layer of HfO₂, less this stack's. In trials with P alone, no chain of bonds joined the silica to the hafnia in 3 of 16 cells. The shift of such a cell is that of two separate faces with the oxide between them, and not of a bonded gate stack.", "check_against_measurements": "This method missed its check: for six elements, differences between mean shifts were 0.32 V off, where 0.25 was allowed and predicting no change gives 0.44. That supports a large change's direction, and not its size. The other quantities are unchecked. No measured shift was compared for P. No measured shift was compared for Zr.", "limits": "There is no silicon channel, gate metal or fixed charge, and the layer was put at the interface by hand. The potentials have no explicit long-range electrostatics. PET-MAD's energies favour large dipoles more than r²SCAN's do, so it probably exaggerates differences between layers. The slab's free faces can set its gap. The melt's height is fixed by an assumed volume for each oxide, which the added thickness mostly repeats.", "note": "This is one small glass. Its step scatters from glass to glass by 0.6 to 1.2 V, depending on the layer, so only the mean of many is a prediction. A state's shares are as the DFT code divides it among the atoms, and another division would give other shares.", "zero_of_the_shifts": "The blank only adds HfO₂ to HfO₂, which should shift nothing, yet its vacuum step lies 0.26 ± 0.05 V from that of the stack with no layer, for an unknown cause. So the zero of these shifts is unsure by about that much, and those from the blank were mostly more negative than the measured ones.", "threshold_shift_of_all_cells_V": {"mean": -0.347, "standard_error": 0.082, "cells": 127, "mean_from_the_stack_with_no_layer": -0.082}, "r2SCAN": {"vacuum_step_hafnia_less_silica_eV": -1.712, "slab_gap_eV": 4.099, "highest_filled_state_shares": {"O": 0.96, "Si": 0.0, "Hf": 0.03, "P": 0.0, "Zr": 0.0}, "lowest_empty_state_shares": {"O": 0.39, "Si": 0.0, "Hf": 0.28, "P": 0.0, "Zr": 0.33}, "threshold_shift_V": -0.11, "largest_force_left_eV_per_angstrom": 0.107, "dopants": {"P": {"effective_coordination_number": 3.92, "oxygen_bond_angstrom": 1.539, "share_of_its_oxygens_on_Si": 0.12, "share_of_its_oxygens_on_Hf": 0.5}, "Zr": {"effective_coordination_number": 4.72, "oxygen_bond_angstrom": 2.036, "share_of_its_oxygens_on_Si": 0.05, "share_of_its_oxygens_on_Hf": 0.55}}, "Si_O_Si_bridges": 45, "oxygens_on_one_Si": 6, "O_O_bonds": 0}, "structure_from_the_learned_potentials": {"cell_angstrom": [10.5, 10.5, 30.0], "elements": "O O Si O O O O O O Si Si Si Si O O Si O Si O O O Si Si O O Si O O Si O O O O Si O Si Si O O Si O O O O O O O O Si O O O Si O O O O Si Si Si Si O Si Si O O O O O Si O O Hf O O Hf O Hf Hf O O O Hf Hf O O Hf O Hf O Hf O O O Hf O Hf O O O O O Hf O O O O O O O O O O O O O O O O Hf O O Hf Hf O O O Hf O O Hf Hf O O O Hf O O Hf Hf O Hf Hf Hf O O O P P O O O O P Zr O O O Zr O P O O O O O O Zr Zr O", "tags": "11001001010010001110111011101010100111100110100101100101011000010011101021212121212121112222221211111221222211121111211111121122221122221221212211111111111111111111111111", "positions_angstrom": [[0.326, 3.872, 12.795], [4.594, 8.171, 10.043], [0.344, 5.976, 6.324], [9.718, 9.804, 5.513], [4.629, 2.925, 11.016], [4.152, 6.838, 8.011], [7.251, 0.693, 5.397], [8.983, 4.133, 11.026], [0.529, 8.757, 7.631], [7.303, 0.018, 11.49], [0.458, 9.596, 9.003], [3.5, 6.407, 6.584], [5.882, 5.749, 12.932], [6.832, 5.11, 6.874], [0.654, 3.058, 8.056], [5.507, 4.121, 6.742], [6.902, 10.359, 9.91], [9.448, 8.408, 11.239], [7.777, 5.655, 9.213], [6.113, 8.684, 8.017], [1.21, 2.528, 10.602], [5.328, 3.85, 9.853], [8.191, 5.533, 10.779], [4.323, 5.068, 6.127], [0.378, 8.224, 11.949], [1.887, 8.432, 11.377], [4.902, 4.472, 13.243], [5.189, 3.599, 8.25], [0.337, 2.088, 9.32], [5.562, 2.706, 5.87], [6.989, 5.356, 11.849], [8.28, 10.356, 7.6], [7.821, 1.571, 11.724], [6.818, 10.139, 8.283], [4.544, 0.043, 5.48], [1.255, 2.69, 12.24], [4.357, 3.037, 12.622], [6.078, 10.292, 12.535], [9.636, 9.129, 9.792], [5.759, 1.071, 6.034], [3.595, 9.379, 7.631], [2.635, 6.974, 11.152], [6.855, 3.305, 10.002], [9.48, 6.137, 7.254], [2.762, 3.051, 12.773], [8.721, 3.647, 7.604], [3.735, 7.748, 5.622], [1.729, 9.159, 9.924], [0.486, 8.895, 5.997], [9.262, 1.998, 9.677], [8.937, 6.9, 11.057], [1.92, 6.02, 6.802], [4.563, 8.34, 8.435], [6.628, 0.245, 15.174], [1.916, 9.595, 5.552], [4.748, 5.364, 10.222], [0.292, 7.362, 5.428], [4.231, 6.802, 10.866], [5.579, 0.375, 13.964], [8.717, 0.44, 6.129], [3.476, 9.358, 6.003], [0.119, 4.393, 5.845], [10.071, 3.192, 6.839], [8.214, 2.733, 10.646], [9.642, 1.796, 6.127], [0.574, 0.648, 8.627], [2.631, 9.381, 12.424], [0.867, 2.582, 17.696], [4.954, 1.844, 13.562], [8.234, 5.179, 7.741], [8.381, 9.388, 11.954], [5.866, 0.78, 7.63], [6.643, 5.886, 23.076], [8.529, 5.869, 19.045], [4.894, 6.999, 22.786], [6.738, 7.088, 19.353], [6.641, 4.512, 24.549], [4.476, 3.502, 20.644], [1.395, 3.222, 24.177], [6.712, 0.522, 20.95], [3.145, 4.513, 24.547], [9.186, 10.247, 16.737], [8.394, 8.472, 24.172], [6.556, 1.752, 19.049], [1.396, 9.727, 22.59], [7.976, 8.506, 18.581], [8.343, 4.521, 20.526], [6.74, 3.267, 20.417], [3.142, 5.886, 23.074], [3.143, 9.762, 24.548], [10.144, 0.639, 23.072], [10.144, 4.515, 24.549], [3.144, 2.072, 24.603], [6.644, 7.322, 24.601], [1.325, 9.563, 20.463], [1.395, 4.476, 22.593], [3.208, 6.515, 19.132], [10.16, 5.623, 21.029], [9.017, 6.631, 13.766], [6.445, 3.295, 17.704], [6.565, 6.236, 14.322], [8.392, 4.477, 22.594], [8.394, 3.222, 24.176], [1.296, 5.433, 18.942], [10.144, 2.074, 24.601], [3.143, 7.321, 24.599], [4.894, 1.75, 22.786], [10.144, 7.325, 24.6], [4.744, 1.661, 19.8], [1.851, 7.826, 19.699], [6.764, 5.825, 20.945], [8.392, 9.726, 22.588], [9.963, 8.435, 20.416], [10.24, 0.464, 20.892], [2.756, 9.249, 16.283], [3.164, 10.281, 20.835], [8.393, 7.001, 22.785], [6.703, 8.564, 20.786], [9.996, 3.2, 20.11], [7.296, 9.546, 16.721], [6.074, 10.352, 18.41], [2.625, 2.852, 20.625], [0.533, 9.524, 16.624], [6.643, 0.636, 23.076], [4.725, 7.857, 19.434], [3.107, 6.409, 17.201], [10.143, 9.765, 24.542], [1.395, 8.472, 24.173], [4.893, 9.724, 22.592], [1.395, 1.753, 22.786], [8.328, 9.685, 20.371], [1.247, 4.263, 20.53], [4.895, 4.474, 22.591], [6.644, 2.072, 24.602], [6.644, 9.763, 24.548], [4.894, 8.47, 24.175], [4.48, 4.461, 18.789], [8.393, 1.753, 22.785], [3.143, 0.636, 23.077], [1.935, 10.463, 13.943], [1.393, 7.002, 22.784], [5.076, 9.842, 20.272], [10.143, 5.887, 23.077], [4.895, 3.221, 24.174], [4.996, 6.926, 12.294], [0.929, 1.241, 12.863], [0.148, 7.76, 17.343], [1.226, 2.668, 16.187], [5.519, 4.517, 17.559], [1.343, 5.855, 14.802], [0.584, 9.365, 14.661], [8.434, 0.901, 19.038], [6.171, 5.873, 17.798], [4.037, 8.772, 15.604], [10.246, 4.955, 14.348], [2.421, 3.579, 15.971], [1.521, 1.209, 15.734], [4.87, 4.489, 16.206], [10.299, 1.488, 19.017], [7.834, 7.842, 15.712], [8.003, 6.553, 14.919], [8.522, 5.344, 15.698], [10.484, 3.245, 15.496], [5.292, 8.732, 16.434], [0.992, 10.391, 18.615], [3.829, 7.467, 14.83], [4.208, 10.008, 14.5], [3.166, 5.562, 15.522], [10.313, 6.919, 19.058], [3.179, 5.407, 20.897]]}, "structure_after_r2SCAN": {"cell_angstrom": [10.5, 10.5, 30.0], "elements": "O O Si O O O O O O Si Si Si Si O O Si O Si O O O Si Si O O Si O O Si O O O O Si O Si Si O O Si O O O O O O O O Si O O O Si O O O O Si Si Si Si O Si Si O O O O O Si O O Hf O O Hf O Hf Hf O O O Hf Hf O O Hf O Hf O Hf O O O Hf O Hf O O O O O Hf O O O O O O O O O O O O O O O O Hf O O Hf Hf O O O Hf O O Hf Hf O O O Hf O O Hf Hf O Hf Hf Hf O O O P P O O O O P Zr O O O Zr O P O O O O O O Zr Zr O", "tags": "11001001010010001110111011101010100111100110100101100101011000010011101021212121212121112222221211111221222211121111211111121122221122221221212211111111111111111111111111", "positions_angstrom": [[0.317, 3.822, 12.752], [4.587, 8.177, 10.041], [0.344, 5.976, 6.324], [9.718, 9.804, 5.513], [4.653, 2.937, 11.017], [4.152, 6.838, 8.011], [7.251, 0.693, 5.397], [8.971, 4.175, 11.038], [0.529, 8.757, 7.631], [7.323, 0.056, 11.478], [0.458, 9.596, 9.003], [3.5, 6.407, 6.584], [5.862, 5.769, 12.918], [6.832, 5.11, 6.874], [0.654, 3.058, 8.056], [5.507, 4.121, 6.742], [6.918, 10.373, 9.906], [9.436, 8.435, 11.235], [7.771, 5.662, 9.206], [6.113, 8.684, 8.017], [1.258, 2.528, 10.572], [5.339, 3.859, 9.845], [8.165, 5.563, 10.776], [4.323, 5.068, 6.127], [0.372, 8.187, 11.915], [1.881, 8.403, 11.352], [4.879, 4.496, 13.239], [5.189, 3.599, 8.25], [0.355, 2.088, 9.314], [5.562, 2.706, 5.87], [6.959, 5.359, 11.836], [8.28, 10.356, 7.6], [7.824, 1.61, 11.724], [6.818, 10.139, 8.283], [4.544, 0.043, 5.48], [1.281, 2.666, 12.205], [4.358, 3.056, 12.611], [6.088, 10.32, 12.505], [9.632, 9.148, 9.789], [5.759, 1.071, 6.034], [3.595, 9.379, 7.631], [2.62, 6.942, 11.116], [6.868, 3.316, 9.98], [9.48, 6.137, 7.254], [2.766, 3.07, 12.755], [8.721, 3.647, 7.604], [3.735, 7.748, 5.622], [1.729, 9.15, 9.912], [0.486, 8.895, 5.997], [9.286, 2.024, 9.698], [8.852, 6.958, 11.048], [1.92, 6.02, 6.802], [4.563, 8.34, 8.435], [6.639, 0.288, 15.139], [1.916, 9.595, 5.552], [4.754, 5.371, 10.209], [0.292, 7.362, 5.428], [4.22, 6.802, 10.849], [5.593, 0.403, 13.93], [8.717, 0.44, 6.129], [3.476, 9.358, 6.003], [0.119, 4.393, 5.845], [10.071, 3.192, 6.839], [8.224, 2.766, 10.643], [9.642, 1.796, 6.127], [0.574, 0.648, 8.627], [2.639, 9.335, 12.4], [0.89, 2.6, 17.644], [4.955, 1.867, 13.55], [8.234, 5.179, 7.741], [8.417, 9.454, 11.969], [5.866, 0.78, 7.63], [6.649, 5.874, 22.966], [8.535, 5.873, 18.95], [4.9, 6.987, 22.675], [6.752, 7.079, 19.251], [6.648, 4.501, 24.438], [4.482, 3.502, 20.537], [1.402, 3.21, 24.066], [6.709, 0.515, 20.839], [3.151, 4.501, 24.437], [9.203, 10.286, 16.656], [8.401, 8.46, 24.062], [6.551, 1.747, 18.941], [1.403, 9.716, 22.48], [7.985, 8.511, 18.486], [8.359, 4.516, 20.416], [6.77, 3.257, 20.297], [3.149, 5.874, 22.964], [3.15, 9.751, 24.438], [10.15, 0.627, 22.962], [10.15, 4.504, 24.439], [3.15, 2.06, 24.493], [6.65, 7.31, 24.491], [1.33, 9.565, 20.355], [1.402, 4.465, 22.482], [3.212, 6.52, 19.022], [10.175, 5.626, 20.916], [8.992, 6.594, 13.71], [6.422, 3.29, 17.597], [6.551, 6.249, 14.305], [8.398, 4.465, 22.484], [8.401, 3.21, 24.066], [1.309, 5.44, 18.837], [10.15, 2.062, 24.49], [3.149, 7.31, 24.489], [4.9, 1.739, 22.676], [10.15, 7.313, 24.49], [4.75, 1.676, 19.692], [1.853, 7.834, 19.584], [6.764, 5.811, 20.834], [8.399, 9.715, 22.478], [9.97, 8.445, 20.32], [10.249, 0.475, 20.787], [2.776, 9.28, 16.202], [3.168, 10.281, 20.73], [8.4, 6.99, 22.675], [6.714, 8.549, 20.686], [10.001, 3.205, 20.008], [7.32, 9.548, 16.646], [6.068, 10.342, 18.314], [2.637, 2.857, 20.532], [0.528, 9.519, 16.546], [6.65, 0.624, 22.966], [4.728, 7.859, 19.336], [3.104, 6.409, 17.093], [10.15, 9.753, 24.432], [1.401, 8.46, 24.062], [4.9, 9.712, 22.481], [1.402, 1.742, 22.675], [8.327, 9.682, 20.268], [1.26, 4.262, 20.419], [4.901, 4.463, 22.48], [6.651, 2.06, 24.492], [6.651, 9.751, 24.437], [4.901, 8.458, 24.065], [4.466, 4.47, 18.685], [8.4, 1.741, 22.675], [3.15, 0.624, 22.966], [1.976, 10.438, 13.907], [1.4, 6.99, 22.674], [5.074, 9.822, 20.156], [10.149, 5.876, 22.966], [4.901, 3.209, 24.064], [4.974, 6.939, 12.281], [0.98, 1.209, 12.811], [0.141, 7.754, 17.249], [1.229, 2.669, 16.126], [5.504, 4.517, 17.455], [1.322, 5.829, 14.7], [0.599, 9.353, 14.59], [8.423, 0.894, 18.934], [6.167, 5.868, 17.699], [4.052, 8.778, 15.531], [10.22, 4.916, 14.281], [2.419, 3.58, 15.893], [1.527, 1.214, 15.676], [4.853, 4.488, 16.106], [10.289, 1.487, 18.912], [7.865, 7.849, 15.648], [7.999, 6.54, 14.881], [8.503, 5.337, 15.672], [10.469, 3.232, 15.455], [5.31, 8.71, 16.348], [0.983, 10.395, 18.513], [3.812, 7.486, 14.751], [4.235, 10.016, 14.439], [3.149, 5.562, 15.409], [10.327, 6.922, 18.969], [3.181, 5.415, 20.792]]}, "run_times": ["melt and quench of 2 cells with the learned potential PET-MAD, 64 runs (170 atoms): 2,089 to 5,265 s each on 4 vCPUs (AMD EPYC, Intel Xeon).", "r²SCAN relaxation, 128 runs (170 atoms): 126 to 1,198 s each on 16 vCPUs (AMD EPYC, Intel Xeon).", "HSE06 single point, 4 runs (170 atoms): 763 to 935 s each on 16 vCPUs (Intel Xeon)."]}